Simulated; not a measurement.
{"formula": "TlCrO4F", "space_group": "C2/m", "property": "refractive index and optical absorption", "method": {"name": "r²SCAN by independent particles, moved to HSE06's gap, without excitons, local fields, phonons or spin–orbit coupling", "program": "dft", "known_error": "In our tests on 54 crystals with direct gaps over 1.2 eV, it missed the refractive index measured below the gap by 3% on average, while Abbe numbers were about a quarter too high, and absorption near the edge was often only half the measured."}, "notes": ["If p, d or f levels of Tl form a band edge, spin–orbit coupling mixes them, which can brighten a weak or forbidden transition, though not one that parity forbids, and can shrink the spread between polarisations.", "The chromate ion also absorbs light below this gap, by an excitation within the ion, so the gap is no edge of absorption. The onsets and the Abbe number are then too high, and the index too low.", "The onsets share the error of HSE06's gap. We have no test on chromates, and in our tests on 35 oxides of other early transition metals with wide gaps, HSE06 lay 1.0 eV above the measured edge of absorption on average.", "Coordinates of k are in the reciprocal axes of the conventional cell.", "The remaining notes are on the crystal's structure and ground state.", "The gap in r²SCAN is typically 20 to 30% too narrow, by our tests."], "structure": {"cell": {"a": 8.56, "b": 7.032, "c": 8.793, "beta": 119.84}, "sites": [["Tl", "4i", 0.1705, 0, 0.2175], ["Cr", "4i", 0.3412, 0, 0.6788], ["O", "4i", 0.178, 0, 0.472], ["O", "4i", 0.4677, 0, 0.3188], ["O", "8j", 0.1759, 0.3121, 0.2202], ["F", "4i", 0.1248, 0, 0.9492]], "relaxed_in": "r²SCAN", "starting_structure": "a calculated one from the Alexandria database"}, "values": {"refractive_index_at_long_wavelengths": 2.01, "electronic_permittivity": 4.05, "refractive_index_at_589_nm": 2.11, "refractive_index_at_589_nm_by_polarisation": {"perpendicular to the bc plane": 2.05, "along c": 2.1, "along b": 2.18}, "birefringence_at_long_wavelengths": 0.099, "birefringence_at_589_nm": 0.128, "abbe_number": 13, "onset_of_direct_absorption_at_1_per_μm_eV": 3.4, "onset_above_band_gap_eV": 0.19, "onset_of_direct_absorption_at_10_per_μm_eV": 3.57, "direct_absorption_at_589_nm_per_μm": 0, "efficiency_of_an_ideal_solar_cell_0.5_μm_thick_by_direct_absorption_percent": 1.6}, "ground_state": {"method": "r²SCAN", "program": "dft", "energy_above_hull_meV_per_atom": 39, "magnetic_order": "none"}, "notes_on_the_results": {"notes": ["Every transition is moved up by 1.02 eV, which makes the least direct gap 3.37 eV, as in HSE06. The band gap in HSE06 is 3.21 eV, and without phonons nothing is absorbed between the two.", "The transition across r²SCAN's least direct gap, at the zone-boundary point k = (0, 0, 0.5), is forbidden or nearly so: its Kane energy 2|p|²/m is under 0.01 eV. The first transition at that point whose mean Kane energy is 1 eV or more lies 2.26 eV higher.", "Some polarisation reaches 1 per μm at 3.37 eV, and at 4.05 eV all of them do, a spread of 0.68 eV. The first polarisation lies along b and the last at 19° from c, 90° apart.", "Up to 10 eV, the mean ε₂, smoothed by 0.1 eV, has peaks of 2.2 at 3.7 eV, 5.7 at 4.6 eV, 5.5 at 6.5 eV and 6.4 at 7.4 eV."]}, "run_times": {"this_property": ["HSE06 single point with band energies (14 atoms, 48 k-points, bands at 5 k-points): 27 s on 16 vCPUs (Intel Xeon).", "r²SCAN single point with independent-particle optics (14 atoms, 80 k-points, 20-point k-mesh for the optics, 116 bands, k·p interpolation between the k-points): 70 s on 4 vCPUs (Intel Xeon).", "r²SCAN single point with independent-particle optics (14 atoms, 80 k-points, 1 k-point for the optics, 32 empty bands): 43 s on 4 vCPUs (Intel Xeon).", "Together these used 15 vCPU-minutes."]}}